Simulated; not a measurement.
{"formula": "SrLa5In4", "space_group": "P4/mmm", "property": "Bader charges", "method": {"name": "r²SCAN, with Bader's analysis of the density", "program": "our DFT code", "known_error": "In our tests on over 100 crystals, our DFT code's and VASP's mean charges of an element differed by 0.01 e in the median, and by about 0.3 e at most, in perchlorates, where our DFT code's match a calculation with all the electrons."}, "notes": ["Sites are numbered by element in the order of the structure's list, and are given only where an element's atoms differ by 0.05 e or more.", "A Bader charge is not an oxidation state: in a salt it's usually smaller, and in an alloy it also counts how the atoms share the space.", "Our own script averages the atoms' charges, and gives any maximum of the density on a bond between two like atoms of a non-metal or metalloid to those atoms.", "Electrons between the atoms, as in an electride, count as an atom's unless the density has a maximum there.", "The remaining notes are on the crystal's structure and ground state.", "r²SCAN can give a metal moments that are too large, or that the real one lacks, and can choose the wrong order."], "caution": "The crystal's structure or ground state is in some doubt; see the notes after the results.", "values": {"mean_charges_e": {"Sr": 0.81, "La": 0.88, "In": -1.3}, "charges_of_unlike_sites_e": {"La1": 1.19, "La2": 0.41, "La3": 1.18, "In1": -1.4, "In2": -1.19}, "mean_basin_volumes_Å3": {"Sr": 33.8, "La": 33.2, "In": 36.9}}, "structure": {"cell": {"a": 3.932, "c": 22.467}, "sites": [["Sr", "1a", 0, 0, 0], ["La", "1d", 0.5, 0.5, 0.5], ["La", "2h", 0.5, 0.5, 0.1476], ["La", "2h", 0.5, 0.5, 0.3227], ["In", "2g", 0, 0, 0.2307], ["In", "2g", 0, 0, 0.4114]], "relaxed_in": "r²SCAN", "starting_structure": "a calculated one from the Alexandria database"}, "ground_state": {"method": "r²SCAN", "program": "our DFT code", "energy_above_hull_meV_per_atom": 90, "magnetic_order": "ferromagnetic", "kind_of_order_is_decided_in_this_method": false}, "notes_on_the_results": {"notes": ["The remaining notes are on the crystal's structure and ground state.", "The magnetic order is undecided, since the lowest states are too close to rank with confidence."]}, "run_times": {"this_property": ["Our DFT code, r²SCAN single point with Bader charges (10 atoms, 512 k-points, spin-polarised): 34 s on 16 vCPUs (AMD EPYC)."]}}